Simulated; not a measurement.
{"formula": "YbZnSn", "space_group": "P6_3mc", "property": "Seebeck coefficient against doping and temperature", "of": {"carriers": "electrons"}, "method": {"name": "Boltzmann equation at a constant relaxation time, on r²SCAN's bands with spin–orbit coupling", "program": "The DFT code and BoltzTraP2 26.3.1", "known_error": "In our tests on six undoped semimetals at 300 K, it had the wrong sign in four, and missed the measured coefficients by 9 to 177 μV/K. In later tests with the DFT code on ScAs and WSi₂, whose bands overlap by over 1 eV, it had the right signs, and missed their small coefficients by up to 7 μV/K. Our only test on a doped crystal whose bands overlap by over 0.1 eV in r²SCAN was Cu₃SbSe₄, which is really a semiconductor, and there it missed measured coefficients by up to 340 μV/K."}, "notes": ["Each mass is that of one parabolic band with as many electrons and the same conductivity or Seebeck coefficient. Those are of the electrons alone, and count the undoped crystal's own among them.", "The values without an axis are for grains of all orientations side by side.", "While one sign of carrier conducts, the coefficient depends on how the relaxation time changes with energy, and not on its length. The second set of values has scattering in proportion to the density of states, which in doped crystals missed measurements by more, nearly always falling short, and sometimes had the wrong sign. Among undoped semimetals it had the measured sign in CoSi, NbP, NbAs, TaAs and ScAs, but on r²SCAN's bands not in Fe₂VAl.", "Doping only moves the Fermi level in the static crystal's bands, which is crude at 10²¹ per cm³. Phonon drag and polarons are left out, and whether the crystal can be so doped or so heated isn't calculated.", "The remaining notes are on the crystal's structure and ground state.", "r²SCAN binds trivalent Yb too weakly, by about 0.6 eV for each Yb atom beyond its usual error, and divalent YbCl₂ by 0.4, in our tests against measurement. It also puts Yb's filled 4f levels too high, which narrows the gap of a compound of divalent Yb or closes it."], "caution": "Some of these results are doubtful; see the notes after them.", "structure": {"cell": {"a": 4.626, "c": 7.368}, "sites": [["Yb", "2a", 0, 0, 0], ["Zn", "2b", "1/3", "2/3", 0.1885], ["Sn", "2b", "1/3", "2/3", 0.7751]], "relaxed_in": "r²SCAN", "starting_structure": "a measured one from the Crystallography Open Database"}, "values": {"net_doping_per_cm3": [1e+18, 1e+19, 1e+20, 1e+21], "seebeck_coefficient_microvolt_per_K": {"300 K": [-58, -57, -56, -44], "600 K": [-68, -67, -67, -60], "900 K": [-67, -67, -66, -61]}, "seebeck_coefficient_with_scattering_by_density_of_states_microvolt_per_K": {"300 K": [-94, -93, -91, -67], "600 K": [-88, -88, -87, -75], "900 K": [-71, -71, -71, -61]}, "seebeck_coefficient_by_axis_microvolt_per_K": {"a": {"300 K": [-60, -60, -59, -45], "600 K": [-69, -69, -68, -61], "900 K": [-68, -68, -67, -61]}, "c": {"300 K": [-42, -42, -41, -34], "600 K": [-56, -56, -56, -52], "900 K": [-61, -61, -60, -56]}}, "conductivity_over_relaxation_time_1e18_per_ohm_m_s": {"300 K": [80, 80, 82, 110], "600 K": [130, 130, 130, 140], "900 K": [170, 170, 170, 180]}, "conductivity_over_relaxation_time_by_axis_1e18_per_ohm_m_s": {"a": {"300 K": [100, 100, 110, 140], "600 K": [170, 170, 170, 190], "900 K": [220, 220, 220, 240]}, "c": {"300 K": [33, 33, 34, 41], "600 K": [47, 47, 48, 53], "900 K": [61, 61, 61, 66]}}, "undoped_seebeck_coefficient_microvolt_per_K": {"300 K": -58, "600 K": -68, "900 K": -67}, "undoped_seebeck_coefficient_with_scattering_by_density_of_states_microvolt_per_K": {"300 K": -94, "600 K": -88, "900 K": -71}, "undoped_seebeck_coefficient_by_axis_microvolt_per_K": {"a": {"300 K": -60, "600 K": -69, "900 K": -68}, "c": {"300 K": -42, "600 K": -56, "900 K": -61}}, "undoped_conductivity_over_relaxation_time_1e18_per_ohm_m_s": {"300 K": 80, "600 K": 130, "900 K": 170}, "undoped_conductivity_over_relaxation_time_by_axis_1e18_per_ohm_m_s": {"a": {"300 K": 100, "600 K": 170, "900 K": 220}, "c": {"300 K": 33, "600 K": 47, "900 K": 61}}, "undoped_carriers_of_each_sign_per_cm3": {"300 K": 1.3e+21, "600 K": 2e+21, "900 K": 2.7e+21}, "fermi_level_above_the_conduction_band_bottom_eV": {"300 K": [0.11, 0.11, 0.11, 0.15], "600 K": [0.18, 0.18, 0.18, 0.21], "900 K": [0.25, 0.25, 0.25, 0.28]}, "conductivity_mass_in_electron_masses": {"300 K": [0.6, 0.6, 0.6, 0.55], "600 K": [0.52, 0.52, 0.52, 0.5], "900 K": [0.5, 0.5, 0.5, 0.5]}, "seebeck_mass_in_electron_masses": {"300 K": [3.1, 3.1, 3.0, 2.6], "600 K": [2.2, 2.2, 2.2, 2.1], "900 K": [1.8, 1.8, 1.8, 1.7]}, "highest_power_factor_over_relaxation_time_1e10_W_per_m_K2_s": {"300 K": 27, "600 K": 57, "900 K": 75}, "doping_at_that_power_factor_per_cm3": {"300 K": 1e+17, "600 K": 1e+17, "900 K": 1e+17}, "seebeck_coefficient_at_that_power_factor_microvolt_per_K": {"300 K": -58, "600 K": -68, "900 K": -67}, "overlap_of_these_bands_eV": 0.75}, "ground_state": {"method": "r²SCAN", "program": "dft", "energy_above_hull_meV_per_atom": 0, "magnetic_order": "none"}, "notes_on_the_results": {"notes": ["The undoped crystal's own electrons and holes change the coefficient by 10 μV/K or more up to 10²¹ per cm³ at 300 K, up to 10²¹ at 600 K and up to 10²¹ at 900 K, and the second set's often at heavier doping and lower temperature too. Those values hang on the overlap, and on giving electrons and holes the same relaxation time. r²SCAN can close a real gap.", "The bands have an overlap of 0.75 eV, against an overlap of 1.03 eV without spin–orbit coupling. A narrow gap or an overlap can change much with the method, and these results with it. r²SCAN puts empty f bands too low and filled ones too high, so these results would be unreliable if the narrow f bands of Yb lay near a band edge, which this calculation doesn't tell.", "Within 0.3 eV of their bottom, the conduction bands have minima at M (3 valleys). Valleys with a barrier of under 15 meV between them count as one.", "BoltzTraP2 interpolated the bands from 676 k-points that symmetry leaves distinct, and misses further points in and around the overlap by about 3 meV.", "If the real crystal has a gap, even HSE06 may leave it too narrow or closed, since the structure was relaxed without one, which can move the bonds that set it.", "The undoped values hang on the overlap, and the coefficient above all on the assumption that electrons and holes have the same relaxation time.", "The highest power factor is sought among the dopings of 10¹⁷ to 10²¹ per cm³ that give the coefficient the carriers' own sign, and leave the Fermi level within 0.5 eV of the overlap. At 300, 600 and 900 K it is still rising at one of those limits. At 300, 600 and 900 K its coefficient is under 100 μV/K in size, so the carriers' own conduction of heat would leave a poor thermoelectric.", "The remaining notes are on the crystal's structure and ground state.", "Learned potentials relaxed some other structures of this formula and put them higher, and DFT didn't calculate them, so one may still be lower.", "Spin–orbit coupling takes the ground state's density of states at the Fermi level from 0.30 to 2.35 per eV per atom. So large a change may come from a sharp peak, and is then unreliable."]}, "run_times": {"this_property": ["r²SCAN+SOC single point with band energies, 4 runs (6 atoms, 486 k-points): from 18 s (bands at 30 k-points) to 47 s (bands at 257 k-points) on 16 vCPUs (AMD EPYC), summing to 2.4 min.", "BoltzTraP2, band interpolation and Boltzmann transport (6 atoms, 38 bands, 676 irreducible k-points): 50 s on 4 vCPUs (AMD EPYC).", "BoltzTraP2, band interpolation and search for valleys (6 atoms, 38 bands, 676 irreducible k-points): 30 s on 4 vCPUs (AMD EPYC).", "Together these used 44 vCPU-minutes."]}}